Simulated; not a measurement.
{"formula": "Ca2RhAuN", "space_group": "P4/mmm", "property": "Bader charges", "method": {"name": "r²SCAN, with Bader's analysis of the density", "program": "our DFT code", "known_error": "In our tests on over 100 crystals, our DFT code's and VASP's mean charges of an element differed by 0.01 e in the median, and by about 0.3 e at most, in perchlorates, where our DFT code's match a calculation with all the electrons."}, "notes": ["A Bader charge is not an oxidation state: in a salt it's usually smaller, and in an alloy it also counts how the atoms share the space.", "Our own script averages the atoms' charges, and gives any maximum of the density on a bond between two like atoms of a non-metal or metalloid to those atoms.", "Electrons between the atoms, as in an electride, count as an atom's unless the density has a maximum there.", "The values leave out spin–orbit coupling."], "structure": {"cell": {"a": 5.003, "c": 3.776}, "sites": [["Ca", "2e", 0, 0.5, 0.5], ["Rh", "1a", 0, 0, 0], ["Au", "1c", 0.5, 0.5, 0], ["N", "1b", 0, 0, 0.5]], "relaxed_in": "r²SCAN", "starting_structure": "a calculated one from the Open Quantum Materials Database"}, "values": {"mean_charges_e": {"Ca": 1.42, "Rh": -0.2, "Au": -1.25, "N": -1.39}, "mean_basin_volumes_Å3": {"Ca": 13.0, "Rh": 22.8, "Au": 33.0, "N": 12.7}}, "ground_state": {"method": "r²SCAN", "program": "our DFT code", "energy_above_hull_meV_per_atom": 0, "magnetic_order": "none"}, "run_times": {"this_property": ["Our DFT code, r²SCAN single point with Bader charges (5 atoms, 882 k-points): 13 s on 4 vCPUs (AMD EPYC)."]}}